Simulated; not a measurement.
{"formula": "AgPuO4", "space_group": "C2/m", "property": "magnetic ground state among collinear orders", "method": {"name": "r²SCAN+U (U = 1 eV on Pu)", "program": "dft", "known_error": "Our tests don't give its error for the magnetic order of a compound of Np or Pu, and it can choose the wrong order, or give one to a crystal that really has none."}, "notes": ["The moments are spins alone, and a site's is that within a sphere whose radius is about 0.4 of its atom's shortest bond.", "A label such as O1 counts that element's sites, in the structure's order.", "The values with spin–orbit coupling rest on a further run, with no atom moved and the spins started along c. All the others leave it out. A small change in an actinide's spin doesn't show that the coupling matters little.", "The moments on plutonium are the spins alone, without the orbital moment, which opposes the spin and is usually as large or larger. The real moments on plutonium, and their order, may be quite different, or they may vanish."], "caution": "Some of these results are doubtful; see the notes after them.", "structure": {"cell": {"a": 6.769, "b": 7.027, "c": 3.522, "beta": 91.5}, "sites": [["Ag", "2a", 0, 0, 0], ["Pu", "2d", 0, 0.5, 0.5], ["O", "4h", 0, 0.2385, 0.5], ["O", "4i", 0.3092, 0, 0.0044]], "relaxed_in": "r²SCAN+U (U = 1 eV on Pu)", "starting_structure": "a calculated one from the Alexandria database"}, "values": {"magnetic_order": "antiferromagnetic", "kind_of_order_is_decided_in_this_method": true, "net_moment_μB_per_formula_unit": 0.0, "site_moments_μB": {"Ag": [0.18, -0.18], "Pu": [1.64, -1.64], "O1": [0.09, -0.09], "O2": [0.16, -0.16]}, "with_spin_orbit": {"sizes_of_spin_moments_μB": {"Ag": 0.18, "Pu": 1.49, "O": 0.11}}, "without_it_on_the_same_k_points": {"sizes_of_spin_moments_μB": {"Ag": 0.19, "Pu": 1.64, "O": 0.13}}, "list_of_orders": [{"order": "the ground state's order (spins opposed in none of the Pu–Pu pairs at 3.51 Å, all at 4.89 Å and none at 6.78 Å)", "energy_meV_per_magnetic_atom": -16.1}, {"order": "spins opposed in none of the Pu–Pu pairs at 3.51 Å, half at 4.89 Å and none at 6.78 Å", "energy_meV_per_magnetic_atom": -6.7}, {"order": "spins opposed in none of the Pu–Pu pairs at 3.51 Å, half at 4.89 Å and all at 6.78 Å", "energy_meV_per_magnetic_atom": -2.7}, {"order": "parallel spins", "energy_meV_per_magnetic_atom": 0}, {"order": "spins opposed in all of the Pu–Pu pairs at 3.51 Å, half at 4.89 Å and all at 6.78 Å", "energy_meV_per_magnetic_atom": 105}]}, "ground_state": {"method": "r²SCAN+U", "program": "dft", "energy_above_hull_meV_per_atom": 138}, "notes_on_the_results": {"notes": ["By their coarse meshes of k-points, the list's energies can be several meV off.", "Spins are parallel out to 3.52 Å, and opposed in all of the Pu–Pu pairs at 4.88 Å and in all at 5.97 Å. The spins form alternating (010) layers, 3.5 Å apart.", "This is the lowest state found from 13 collinear starts. The list's distances and energies, per Pu, are from rougher runs with fewer k-points, on the structure relaxed from parallel spins. With the two compared states relaxed and with the full k-points, this state lies 18.1 meV per Pu below parallel spins. The list leaves out further states, from +113 up.", "The electrons with a U may settle in several states, and this is the lowest that a search found in this cell. An order of f orbitals can distort a crystal far more here than it really does.", "The crystal comes out as a metal with its U, which suits insulators: a U favours moments, and an order of charges or orbitals that would open a gap can be missed.", "Spin–orbit coupling takes the ground state's density of states at the Fermi level from 0.16 to 0.19 per eV per atom."]}}